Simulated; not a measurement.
{"property": "adsorption energy", "adsorbate": "MeNH2", "adsorbate_name": "methylamine", "adsorbate_formula": "CH5N", "surface": "α-cristobalite SiO₂(101) with 4.9 single silanols per nm²", "series": ["Adsorption of ammonia and the methylamines on α-cristobalite SiO₂(101) with 4.9 single silanols per nm², changing the number of methyl groups", "Adsorption of ammonia and the primary amines, RNH2, on α-cristobalite SiO₂(101) with 4.9 single silanols per nm², changing the group R", "Adsorption of MeNH2 on hydroxylated crystalline oxides, changing the oxide", "Adsorption of MeNH2 on hydroxylated SiO₂, changing its form and face", "Adsorption of MeNH2 on the metals, nitrides and oxides that meet in selective deposition, changing the surface"], "definition": "The energy of the slab with one adsorbate, less those of the relaxed clean slab and the free adsorbate, so that a negative one means binding. It has no zero-point, thermal or spin–orbit term.", "method": "Plane-wave PAW DFT, with a dipole correction and Gaussian smearing of 0.01 eV, extrapolated to none. r²SCAN+rVV10 relaxed the slabs at a cutoff of 570 eV with the Γ point. rev-vdW-DF2, RPBE-D3, HSE06-D3 and ωB97M-V are self-consistent single points on those structures, at 510 eV (570 for ωB97M-V). D3 is the dftd3 library's, with zero damping for RPBE and Becke–Johnson damping for HSE06. The free adsorbate is in a box, at Γ. The DFT code's cutoffs are the middle of a smooth edge, and its single points have its search for lower electronic states. The slab's runs have no spin, and that with the adsorbate was tested for a magnetic state.", "slab": "The slab was cut from the bulk crystal, with two sheets of tetrahedra. Its lowest layers are held at the bulk's places, and their cut bonds are capped with H. Its top was annealed with the learned potential PET-MAD-S 1.6, and r²SCAN+rVV10 then chose among several forms. Its cell has 64 O, 32 Si and 16 H, and one adsorbate on one side, which is 0.61 per nm².", "search": "The learned potential PET-MAD with D3 proposed poses from 80 starts and 48 further moves. DFT took a few steps in 10 trials, and went on to relax 4. The search was for the whole molecule, and didn't look for its reactions, whose products may lie much lower. Starts were put in contact, so a barrier may lie between the gas and a structure here.", "known_errors": "Against 14 measured energies of small molecules on hydroxylated silica, r²SCAN+rVV10 failed our check. It missed them by 0.51 eV on average (95% of their mean), mostly binding too strongly, and changes between like cases by 0.30 eV (326%). The other methods' errors in the energies were 83% in rev-vdW-DF2, 78% in RPBE-D3, 101% in HSE06-D3 and 93% in ωB97M-V. All but one of those cases set a powder against the best site of a small patch of glass, which has deep hollows and strained Si. They leave out additions across a Si–O bond, by a rule made after the first results. On quartz, the one crystal, r²SCAN+rVV10's error was 5%. In 76 adsorptions of molecules on silicon and, less often, its oxide and nitride, mostly weak ones, the mean differences from our values corrected to CCSD(T) were 8% (0.05 eV) for r²SCAN+rVV10, 10% for rev-vdW-DF2, 12% for ωB97M-V, 15% for RPBE-D3 and 17% for HSE06-D3. In 70 random cases, two searches that were at least as thorough as this one differed by over 0.05 eV in five (by up to 1.2 eV, or about 50%), and in a sixth only one of them found a minimum with the molecule whole. So a lower structure is missed in a few per cent or more. In 25 cases, 1.3 to 2 times the area moved the energy by 0.02 eV on average (1%), and 0.19 at most. In 27 cases on nine crystalline faces, a slab half as thick again moved it by 0.01 eV on average (1%) and 0.08 at most, but on rutile TiO₂(110) the thickness moved it by up to 0.3 eV (12%).", "adsorption_energy_eV": {"r²SCAN+rVV10": -0.89, "rev-vdW-DF2": -0.86, "RPBE-D3": -0.83, "HSE06-D3": -0.86, "ωB97M-V": -0.79}, "agreement": "The 5 functionals agree on the sign. They span 0.10 eV, or 11% of r²SCAN+rVV10's value.", "log10_of_the_desorption_rate_per_s": {"about": "Only an estimate, which takes the binding energy for the barrier. Its prefactor of 1e15 per second is assumed, and could be off by two or three powers of ten. Each 0.1 eV of error in the energy is about another, and r²SCAN+rVV10 mostly binds too strongly, so the true rate is probably higher, and may lie outside the range. A reaction may come first.", "150 °C": {"r²SCAN+rVV10": 4, "range_over_the_functionals": [4, 6]}, "300 °C": {"r²SCAN+rVV10": 7, "range_over_the_functionals": [7, 8]}}, "in_r²SCAN+rVV10": {"geometry": {"about": "A bond here is a distance within 0.4 Å of the sum of two covalent radii, or 0.3 Å with H.", "binding": "No atom of it is within bonding distance of the surface. It donates 1 hydrogen bond and accepts 1 hydrogen bond.", "hydrogen_bonds_ang": [{"surface O–H···N": 1.52}, {"adsorbate N–H···O": 2.24}], "height_of_its_lowest_C_over_the_outermost_O_ang": 1.28, "its_most_changed_bonds_free_and_adsorbed_ang": {"C–N": [[1.462, 1.474]], "C–H": [[1.098, 1.089], [1.09, 1.092], [1.09, 1.089]], "N–H": [[1.012, 1.018], [1.012, 1.014]]}, "largest_move_in_the_slab_but_for_H_ang": {"O": 0.26}, "shortest_distance_to_its_periodic_images_ang": 10.27}, "parts_of_the_energy_eV": {"straining_the_slab": 0.41, "straining_the_adsorbate": 0.01, "joining_the_two_in_those_shapes": -1.31}, "rVV10's_term_within_the_whole_eV": -0.16, "bader_charges_e": {"net_on_the_adsorbate's_atoms": 0.11, "at_its_closest_bonds_before_and_after": {"surface H (which had bonds to 1 O)": [0.62, 0.63], "adsorbate N (which had bonds to 1 C and 2 H)": [-1.03, -1.08], "adsorbate H (which had bonds to 1 N)": [0.34, 0.41], "surface O (which had bonds to 1 H and 1 Si)": [-1.45, -1.45]}}, "dipole_of_the_free_adsorbate_debye": 1.31, "shift_of_the_vacuum_level_on_adsorption_eV": -0.39, "other_relaxed_structures": [{"binding": "No atom of it is within bonding distance of the surface. It donates 1 hydrogen bond and accepts 1 hydrogen bond.", "energy_from_the_same_zero_eV": -0.82}, {"binding": "No atom of it is within bonding distance of the surface. It accepts 1 hydrogen bond.", "energy_from_the_same_zero_eV": -0.8}], "structure": {"about": "In Å, from the slab's nearest atom, with z along the outward normal.", "cell_ang": [[12.857, 0.0, 0.0], [-2.052, 12.692, 0.0], [0.0, 0.0, 25.0]], "adsorbate": ["C 2.31 0.38 0.71", "N 1.18 -0.55 0.79", "H 2.53 0.58 -0.34", "H 2.03 1.33 1.17", "H 3.21 0.00 1.19", "H 0.93 -0.72 1.76", "H 1.46 -1.46 0.41"], "nearest_atoms_of_the_slab": ["H 0.00 0.00 0.00", "O 3.08 -2.68 -0.52", "O -0.80 0.37 -0.58", "H -0.86 -2.07 -0.79", "O 1.91 -1.17 -2.34", "H 2.93 -3.63 -0.49", "O -0.54 -2.97 -0.90", "O 0.76 2.16 -1.90", "O 3.28 2.35 -2.59", "O 4.49 -0.98 -1.93", "Si 3.25 -2.01 -1.99", "Si -0.50 1.13 -1.97", "Si 1.80 2.95 -2.85", "Si 4.83 2.73 -2.38", "O 5.07 3.42 -0.92", "O 5.67 1.35 -2.49"]}}, "orbital_levels_from_the_vacuum_eV": {"about": "A thin slab's edges differ from a thick crystal's, and may be those of either face. An empty level within 1.2 eV of the vacuum is left out.", "r²SCAN+rVV10": {"clean_slab_over_the_whole_zone": {"highest_filled": -8.31, "lowest_empty": -1.59}, "free_adsorbate": {"highest_filled": -5.67}, "with_the_adsorbate_on_the_mesh": {"highest_filled": -6.99, "shares_of_those_on_the_adsorbate": [0.69]}}, "HSE06": {"clean_slab_over_the_whole_zone": {"highest_filled": -9.17, "lowest_empty": -1.4}, "free_adsorbate": {"highest_filled": -6.5}, "with_the_adsorbate_on_the_mesh": {"highest_filled": -7.76, "shares_of_those_on_the_adsorbate": [0.7]}}}, "runs_below": "They are those on the slab with its adsorbate, and any that ran out of memory. The references' had like inputs, and are left out with their warnings. The first steps were stopped after six on purpose, which the DFT code can call a failure.", "run_times": ["search for poses with the learned potential PET-MAD-S 1.6.0 and D3 (119 atoms): 1,604 s on 16 vCPUs (AMD EPYC).", "r²SCAN+rVV10 first steps from several poses in the DFT code, 3 runs (119 atoms): 129 to 285 s each on 8 vCPUs (AMD EPYC).", "r²SCAN+rVV10 relaxation, 4 runs (119 atoms): 91 to 102 s each on 8 vCPUs (AMD EPYC).", "r²SCAN+rVV10 single point, 3 runs (119 atoms): 127 to 194 s each on 8 vCPUs (AMD EPYC).", "rev-vdW-DF2 and RPBE single points (119 atoms): 43 s on 8 vCPUs (AMD EPYC).", "HSE06 single point (119 atoms): 19 s on one H200.", "ωB97M-V single point (119 atoms): 18 s on one H200."]}